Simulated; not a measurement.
{"formula": "Sr2IrO3", "space_group": "Immm", "property": "orbital make-up of the electronic states", "method": {"name": "r²SCAN, with Löwdin's projections of the states", "program": "our DFT code", "known_error": "In our tests on 61 crystals, our DFT code and VASP agreed within 0.05 eV on a centre and 1 point on a share nine times in ten, but another choice of orbitals often changes a share by 10 to 60% of itself, and typically moves a centre by 0.1 eV, or by 0.3 for an early metal's d and 0.7 for a metal's p."}, "notes": ["Our DFT code projects the states on free atoms' orbitals, made orthogonal by Löwdin's method, and our own script averages over energy, so counts and shares are approximate.", "A shell's centre is the mean energy of the middle 80% of its filled states, over all its element's atoms, and its marks are the means around their 10% and 90% points. Its count includes its share of the bonds, so a formally empty shell has one too.", "What a shell has below the lowest energy that is counted, as in the 2s bands of N, O and F, is left out, so its count can be short.", "Energies are from the Fermi level, and states are counted down to −12 eV. A shell may have gaps between its marks, so its centre is a mean and needn't be a level. Weight in a distant band can pull a mark far out, and the centre too.", "Densities of states are of both spins, and are converged to about 5%, except beside narrow peaks and in dips. Those at the Fermi level are averaged over about 0.1 eV, so beside a steep edge they take in its tail.", "The rest of the states lies in shells that aren't named, such as most elements' outer s, or in no orbital, as between the atoms. Most metals' empty p shells aren't projected on, so their neighbours' counts and shares take in part of that weight.", "The empty d shell of Sr is projected on for the shares, and not for the counts.", "The d shell of Sr is wide enough to take in part of the neighbours' states, so its weight at the Fermi level can be too high.", "These states are calculated without spin–orbit coupling, which would split Ir 5d."], "values": {"filled_shells": {"Ir 5d": {"electrons_per_atom": 7.4, "centre_eV": -2.81, "lower_mark_eV": -6.9, "upper_mark_eV": -0.6}, "O 2p": {"electrons_per_atom": 5.2, "centre_eV": -4.5, "lower_mark_eV": -7.1, "upper_mark_eV": -2.2}}, "states_at_the_fermi_level_per_eV_per_atom": 0.25, "mean_states_per_eV_per_atom_in_ranges_from_the_fermi_level": {"−1.5 to 0 eV": 0.53, "−0.3 to 0 eV": 0.22, "0 to 0.3 eV": 0.32, "0 to 1.5 eV": 0.12}, "shares_at_the_fermi_level_percent": {"Ir 5d": 65, "O 2p": 29, "Sr 4d": 4, "the rest": 2}, "states_at_the_fermi_level_per_eV_per_atom_of_its_element": {"Sr 4d": 0.027, "Ir 5d": 0.97, "O 2p": 0.14}}, "structure": {"cell": {"a": 3.667, "b": 3.825, "c": 12.954}, "sites": [["Sr", "4i", 0, 0, 0.3514], ["Ir", "2a", 0, 0, 0], ["O", "2d", 0.5, 0, 0.5], ["O", "4i", 0, 0, 0.1614]], "relaxed_in": "r²SCAN", "starting_structure": "a calculated one from the Alexandria database"}, "ground_state": {"method": "r²SCAN", "program": "our DFT code", "energy_above_hull_meV_per_atom": 97, "magnetic_order": "none"}, "notes_on_the_results": {"notes": ["Within 1.5 eV of the Fermi level the density of states, per eV and atom and averaged over about 0.1 eV, is highest (0.90) at −1.10 eV. It stays above half of that from −1.38 to −0.63 eV. Unaveraged, it is under 0.002, as in a gap or a very light band, from about +0.60 to +1.15 eV.", "The remaining notes are on the crystal's structure and ground state.", "Spin–orbit coupling takes the ground state's density of states at the Fermi level from 0.25 to 0.31 per eV per atom."]}, "run_times": {"this_property": ["Our DFT code, r²SCAN single point with density of states, 2 runs (6 atoms, 10×10×10 k-mesh, 19×19×19 k-mesh for the density of states): 18 to 19 s each on 16 vCPUs (AMD EPYC).", "Of these, the runs added for the analysis of the shells (methods run: r²SCAN) used 4.8 vCPU-minutes.", "Of these, the runs added for the analysis of the Fermi level (methods run: r²SCAN) used 5.1 vCPU-minutes.", "A calculation may also rest on runs that weren't added for it."]}}